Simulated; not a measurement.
{"formula": "TiWRh6", "space_group": "P4/mmm", "property": "optical response and colour of a metal", "method": {"name": "r²SCAN", "program": "dft", "known_error": "In our tests on 21 metals, its reflectance near 633 nm missed the measured one by 4 percentage points in the median, but by 19 to 28 in copper, TiN and AuAl₂, and in an earlier test by 38 in VN."}, "notes": ["The spectrum is that of independent particles, without local fields or spin–orbit coupling. The free electrons' damping isn't calculated, but taken as 0.1 eV. The transitions between bands are smeared by 0.1 eV, and their lifetimes, which would smooth peaks and dips, are left out.", "A reflectance is a flat surface's at normal incidence, and the colour is that of its mirror reflection in daylight. They and ε are means over polarisations. The film is free-standing and has that mean ε, and the sunlight is AM1.5G. The sphere is far smaller than the wavelength, and a value for a range is a mean over photon energy.", "The lowest plasmon is taken as the first energy at which ε₁ rises through zero with an ε₂ under 2, or under 5 if that zero is sharp. The strongest peak of energy loss can lie far higher. Over 8 eV ε₁ often grazes zero, so the plasmon can be many eV wide, and another zero could have counted. Its energy hasn't been tested against measurement."], "values": {"unscreened_plasma_energy_of_free_electrons_eV": 5.52, "polarisation_of_plasmon_and_onset": "none, as they are those of the mean ε", "lowest_plasmon_eV": 9.65, "interband_onset_eV": null, "reflectance_percent": {"450 nm": 72, "550 nm": 66, "633 nm": 67, "650 nm": 67}, "permittivity_at_633_nm": {"ε1": 4.6, "ε2": 53}, "interband_ε2": {"0.5 eV": 23, "0.75 eV": 28, "1 eV": 49, "1.25 eV": 45, "1.5 eV": 56, "2 eV": 51, "3 eV": 32, "5 eV": 7.8}, "colour_CIELAB": {"L*": 85, "a*": 2, "b*": -4, "C*": 4}, "sunlight_absorbed_by_an_opaque_piece_percent": 33, "daylight_through_a_10_nm_film_percent": 7, "width_of_hyperbolic_range_eV": 0.0, "absorption_of_a_small_sphere_in_water_um2_per_um3": {"400 to 700 nm": 5.5, "700 to 1350 nm": 2.3}, "mean_interband_ε2_from_800_to_2500_nm": 41}, "structure": {"cell": {"a": 5.406, "c": 3.83}, "sites": [["Ti", "1a", 0, 0, 0], ["W", "1c", 0.5, 0.5, 0], ["Rh", "2f", 0, 0.5, 0], ["Rh", "4k", 0.2521, 0.2521, 0.5]], "relaxed_in": "r²SCAN", "starting_structure": "a calculated one from the Alexandria database"}, "ground_state": {"method": "r²SCAN", "program": "dft", "energy_above_hull_meV_per_atom": 0, "magnetic_order": "none"}, "notes_on_the_results": {"notes": ["The free electrons' plasma energy is 5.52 eV (5.5 across c and 5.6 along c). The mean ε₁ first rises through zero at 0.68 eV, but with an ε₂ of 31 that is too damped to count as a plasmon. The lowest zero that is sharp, or has little loss, is the plasmon at 9.65 eV.", "Up to 8 eV, the mean ε₂ of the transitions between bands has a local peak of 59 at 1.6 eV. It is already over 1 at 0.3 eV, the lowest energy that is looked at, so no onset is given. A clear window, in which it stays under 1 just above the plasmon, is looked for only where the plasmon lies under 5 eV.", "The absorption of a small sphere of it in water has no strong, clear peak between 0.5 and 5 eV, but rises to 44 μm² per μm³ by 5 eV. The sphere's plasmon needs ε₁ near −3.5 and a small ε₂.", "From 2.23 eV to 2.47 eV, ε₁ is negative for one polarisation and positive for another. But to count as hyperbolic it has to be larger in size than ε₂ in both, and no such range is 0.05 eV wide. Within that stretch it comes nearest at 2.43 eV, where ε is −2.0 + 47i across c and 2.3 + 51i along c."]}, "run_times": {"this_property": ["r²SCAN single point with independent-particle optics (8 atoms, 504 k-points, 252-point k-mesh for the optics, 142 bands, k·p interpolation between the k-points): 1.7 min on 4 vCPUs (AMD EPYC)."]}}